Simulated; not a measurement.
{"formula": "Sr2NiO4", "space_group": "Fd-3m", "property": "orbital make-up of the electronic states", "method": {"name": "r²SCAN+U (U = 2.4 eV on Ni), with Löwdin's projections of the states", "program": "our DFT code", "known_error": "In our tests on eleven compounds of Cr to Ni, VASP's U, which acts on other orbitals than our DFT code's, gave the d states 1 to 9 points more of the valence edge, in one made the lowest empty state another band's, and moved the d states' centre up by up to 0.4 eV and the anion's p down by up to 0.6 in the five where those were compared, while another choice of orbitals often changes a share by 10 to 60% of itself."}, "notes": ["Our DFT code projects the states on free atoms' orbitals, made orthogonal by Löwdin's method, and our own script averages over energy, so counts and shares are approximate.", "A shell's centre is the mean energy of the middle 80% of its filled states, over all its element's atoms, and its marks are the means around their 10% and 90% points. Its count includes its share of the bonds, so a formally empty shell has one too.", "What a shell has below the lowest energy that is counted, as in the 2s bands of N, O and F, is left out, so its count can be short.", "Energies are from the Fermi level, and states are counted down to −12 eV. A shell may have gaps between its marks, so its centre is a mean and needn't be a level. Weight in a distant band can pull a mark far out, and the centre too.", "The U lowers the filled states of the shell that it acts on and raises the empty ones, so these figures depend on its size.", "Densities of states are of both spins, and are converged to about 5%, except beside narrow peaks and in dips. Those at the Fermi level are averaged over about 0.1 eV, so beside a steep edge they take in its tail.", "The rest of the states lies in shells that aren't named, such as most elements' outer s, or in no orbital, as between the atoms. Most metals' empty p shells aren't projected on, so their neighbours' counts and shares take in part of that weight.", "The empty d shell of Sr is projected on for the shares, and not for the counts.", "The d shell of Sr is wide enough to take in part of the neighbours' states, so its weight at the Fermi level can be too high.", "The remaining notes are on the crystal's structure and ground state.", "r²SCAN+U can choose the wrong magnetic order, or give one to a crystal that really has none."], "caution": "The crystal's structure or ground state is in some doubt; see the notes after the results.", "structure": {"origin_choice": 2, "cell": {"a": 9.508}, "sites": [["Sr", "16c", 0, 0, 0], ["Ni", "8b", 0.375, 0.375, 0.375], ["O", "32e", 0.2619, 0.2619, 0.2619]], "relaxed_in": "r²SCAN+U (U = 2.4 eV on Ni)", "starting_structure": "a calculated one from the Open Quantum Materials Database"}, "values": {"filled_shells": {"Ni 3d": {"electrons_per_atom": 7.8, "centre_eV": -4.31, "lower_mark_eV": -6.0, "upper_mark_eV": -1.2}, "O 2p": {"electrons_per_atom": 5.1, "centre_eV": -1.74, "lower_mark_eV": -3.7, "upper_mark_eV": -0.5}}, "states_at_the_fermi_level_per_eV_per_atom": 0.49, "mean_states_per_eV_per_atom_in_ranges_from_the_fermi_level": {"−1.5 to 0 eV": 1.13, "−0.3 to 0 eV": 0.58, "0 to 0.3 eV": 0.43, "0 to 1.5 eV": 0.1}, "shares_at_the_fermi_level_percent": {"O 2p": 78, "Ni 3d": 16, "Sr 4d": 4, "the rest": 2}, "states_at_the_fermi_level_per_eV_per_atom_of_its_element": {"Sr 4d": 0.07, "Ni 3d": 0.54, "O 2p": 0.68}}, "ground_state": {"method": "r²SCAN+U", "program": "our DFT code", "energy_above_hull_meV_per_atom": 444, "magnetic_order": "ferromagnetic"}, "notes_on_the_results": {"notes": ["Within 1.5 eV of the Fermi level the density of states, per eV and atom and averaged over about 0.1 eV, is highest (1.60) at −0.70 eV. It stays above half of that from −1.63 to −0.38 eV. Unaveraged, it is under 0.002, as in a gap or a very light band, from about +0.38 to +1.48 eV.", "The remaining notes are on the crystal's structure and ground state.", "Another structure of this formula, one built by analogy with a form of Sr₂FeO₄, in space group I4/mmm, lies 411 meV per atom below the crystal.", "The Ni ions lie on a symmetry axis and, by a rough count from the net moment, may have their d level partly filled. Uniform strains that split it led to no clearly lower state, but no run started from a Jahn–Teller distortion that alternates from ion to ion. So r²SCAN+U could have missed a gap that needs such a distortion, or an order of the orbitals or charges.", "The electrons with a U may settle in several states, and this is the lowest that a search found in this cell.", "The crystal comes out as a metal with its U, which suits insulators: a U favours moments, and an order of charges or orbitals that would open a gap can be missed."]}, "run_times": {"this_property": ["Our DFT code, r²SCAN+U single point with density of states, 2 runs (14 atoms, 7×7×7 k-mesh, 12×12×12 k-mesh for the density of states, spin-polarised): 18 to 19 s each on 16 vCPUs (Intel Xeon).", "Of these, the runs added for the analysis of the shells used 5.1 vCPU-minutes.", "Of these, the runs added for the analysis of the Fermi level used 4.8 vCPU-minutes."]}}